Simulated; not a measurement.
{"formula": "ScAsO4", "space_group": "I4_1/amd", "property": "point defect", "of": {"defect": "interstitial Sc"}, "method": {"name": "r²SCAN supercell at one k-point, searched from several starting structures in PBEsol, relaxed in VASP, given its energies by single points in our DFT code, corrected for its size, and set against HSE06's band edges", "program": "VASP 6.6.1 for the supercells' structures, with our DFT code for their energies, our DFT code for the band edges and the permittivity, and pydefect 0.10.1 for the correction", "known_error": "This sort of defect wasn't checked systematically, but donors' levels deeper than 0.1 eV were 0.4 eV from measured ones on average, and anion vacancies' 0.6 eV; formation energies were 0.5 eV off for Schottky and Frenkel pairs, nearly all in halides, and a like calculation of neutral oxygen vacancies was 0.8 eV off. All those tests but the oxygen vacancies' had VASP's energies for the supercells, and not our DFT code's. The cells weren't relaxed again in our DFT code, which would usually change the energies only slightly. A capture's relaxation and emission peak are more sensitive to that."}, "notes": ["Charges from +3 to −1 were calculated, in a supercell of 72 atoms whose images lie 9.5 Å apart. There, at one mean-value k-point, away from Γ, VASP relaxed 14 defect structures with PBEsol, and then, with r²SCAN, the best at each charge that the defect held. A relaxation stops, often at its first step in the second functional, once it is predicted to gain under 4 meV more in the first or 8 meV in the second, and that gain is counted. One that runs out of steps may have up to 50 meV left. The size correction (after Kumagai and Oba) uses a static permittivity of 11.9 to 14.4 by axis.", "Where Sc has a partly filled d or f shell, its levels are less sure, since r²SCAN misplaces such a shell.", "The remaining notes are on the crystal's structure and ground state.", "The gap in r²SCAN is typically 20 to 30% too narrow, by our tests."], "caution": "Some of these results are doubtful; see the notes after them.", "structure": {"origin_choice": 2, "cell": {"a": 6.725, "c": 6.119}, "sites": [["Sc", "4a", 0, 0.75, 0.125], ["As", "4b", 0, 0.25, 0.375], ["O", "16h", 0, 0.0631, 0.1918]], "relaxed_in": "r²SCAN", "starting_structure": "a calculated one from the Materials Project"}, "values": {"host_band_gap_eV": 6.0, "stable_charges": [3, 1, -1], "transition_levels": [{"charges": "+3/+1", "above_valence_band_eV": 3.16, "below_conduction_band_eV": 2.84}, {"charges": "+1/-1", "above_valence_band_eV": 4.33, "below_conduction_band_eV": 1.67}], "formation_energy_with_fermi_level_at_valence_band_top_eV": {"+3": -4.87, "+2": -0.95, "+1": 1.45, "0": 6.0, "-1": 10.11}, "formation_energy_with_fermi_level_in_mid_gap_eV": 4.13, "growth_for_these_energies": {"favours_the_defect": "most", "chemical_potentials_from_elements_at_0_K_eV": {"Sc": -6.62}, "in_equilibrium_with": ["solid Sc₂O₃ from the Materials Project", "solid Sc₃As₅O₁₂ (structure by analogy)"]}, "opposite_growth": {"chemical_potentials_from_elements_at_0_K_eV": {"Sc": -8.91}, "in_equilibrium_with": ["O₂ gas at 1000 K and 1 bar", "solid AsO₂ from the Materials Project"], "adds_to_formation_energy_eV": 2.29}, "capture_of_a_carrier": {"charge_before": -1, "captures": "hole", "zero_phonon_line_eV": 4.11, "relaxation_energy_eV": 1.78, "mean_phonon_energy_meV": 31, "huang_rhys_factor": null, "classical_barrier_to_nonradiative_capture_eV": 0.77, "emission_peak_if_radiative_eV": 2.33, "emission_width_at_300_K_eV": 0.75}}, "ground_state": {"method": "r²SCAN", "program": "our DFT code", "energy_above_hull_meV_per_atom": 0, "magnetic_order": "none"}, "notes_on_the_results": {"notes": ["Aligned by the mean electrostatic potential, HSE06's valence-band top lies 0.81 eV below r²SCAN's, and its conduction-band bottom 0.51 eV above r²SCAN's, whose gap is 4.69 eV with the supercell's settings. Unless it is said below, a deep level stays put while those edges move, so its depth changes by that edge's shift.", "The formation energies and levels are from single points in our DFT code with r²SCAN, at the same k-point, on the structures that VASP relaxed: the perfect cell's and the defect's at charges of +3, +2, +1, 0 and −1. The elements' energies are our DFT code's too, as the chemical potentials are. The structures, the spins, the orbitals that decide which states count and the relaxation that follows a capture are VASP's. So are r²SCAN's own gap and band edges above, and the energy by which the perfect crystal traps a carrier, which therefore compares only roughly with the energies here.", "The level (+3/+1) takes more than one electron at once (negative U), and there the charge +2 lies 0.76 eV higher. The level (+1/−1) takes more than one electron at once (negative U), and there the charge 0 lies 0.22 eV higher.", "At a charge of +3, it has 6 O at 2.02 to 2.16 Å. At a charge of +1, it has 5 O at 1.86 to 2.19 Å, and one As atom has moved 1.1 Å away from it. At a charge of −1, it has 6 O at 2.02 to 2.11 Å, and 2 As atoms have moved 0.8 to 0.9 Å away from it.", "From its element at 0 K, whatever else that would form, it costs 6.62 eV less.", "At a charge of −1 the defect can capture a hole from the valence-band top, which frees 4.11 eV. The atoms then move, by 18.4 amu^½ Å in mass-weighted distance, and give 1.78 eV to phonons, so the emission peaks at 2.33 eV. Of that relaxation, 0.30 eV is the correction for the cell's size, mostly for the ions' polarisation beyond it. The motion and its forces are only those within the cell. By the forces that set off that motion, the phonons' mean energy is 31 meV, and so the Huang–Rhys factor is 57. That makes the band 0.55 eV wide at half its height in the cold, and 0.75 eV at 300 K. The two states' parabolas cross 0.77 eV up, which is the classical barrier to capture without light. Any error in HSE06's gap passes into these energies. This capture is at the level (0/−1), 4.11 eV above the valence-band top and 1.89 eV below the conduction-band bottom. That isn't among the levels above, since the state at a charge of 0 misses being stable by 0.22 eV where it comes nearest. In that state, with one unpaired electron and 74% of the atoms' spin on one As and two O, it has 5 O at 1.89 to 2.17 Å, and one As atom has moved 1.1 Å away from it. Stiff modes rule the phonons' mean energy, and far softer ones the atoms' motion, so that Huang–Rhys factor can't be trusted. The hole is taken from its band's edge, though by this method it first traps itself in this crystal, by 0.54 eV, which would lower the zero-phonon line by as much. In our tests in GaN, this method's emission peaks were 0.15 to 0.9 eV too low.", "O₂ is taken as no richer than at 1000 K and 1 bar, and all else is at 0 K. With the Fermi level less than 1.62 eV above the valence-band top its energy is below zero, so it would form until it had pushed the Fermi level back.", "The size correction reaches 2.0 eV, so the energy at a charge of +3 is less sure. Each charge's spin was chosen at a k-point that splits degenerate levels, and in PBEsol unless another came close there, so a higher one may be the true one. Only its likeliest places were calculated, so a lower one may have been missed. Only the nearest neighbours are listed, so longer bonds may be left out. HSE06 often makes so wide a gap too narrow, by a few tenths of an eV or, in the widest, by over 2 eV, so levels may lie further from one edge or both than is given, and one just inside the true gap may be missed. The edges' error also passes into the formation energies of charged states, and of those with a shallow or localised carrier."]}, "run_times": {"this_property": ["Our DFT code, r²SCAN single point, 7 runs: from 9 s (12 atoms, 4×4×4 k-mesh) to 41 s (73 atoms, 1 k-point, spin-polarised) on 4 vCPUs (Intel Xeon), summing to 2.8 min.", "Our DFT code, HSE06 single point with band energies (12 atoms, 32 k-points, bands at 1 k-point): 15 s on 16 vCPUs (AMD EPYC).", "Our DFT code, r²SCAN single point with band energies (12 atoms, 5×5×5 k-mesh, bands at 4 k-points): 7 s on 4 vCPUs (AMD EPYC).", "Our DFT code, r²SCAN DFPT Γ-point phonons, permittivity and Born charges with their ground state (12 atoms, 4×4×4 k-mesh, further k-points of its own for the field's response): 42 s on 4 vCPUs (Intel Xeon 6975P-C).", "pydefect, finite-size charge corrections, 16 runs: 1 to 3 s each on 4 vCPUs, summing to 35 s.", "Its runs, timed or not, include those on the perfect crystal, and any on an element, but not those behind its hull of competing phases."]}}